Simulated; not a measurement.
{"title": "Co-reactant's ligand exchange, on amorphous InGaZnO₄ with 6.9 OH per nm²: first Sn(iPr)(NMe₂)₃ binds at O–H and loses NMe₂ as HNMe₂; and in this step H₂O replaces the grafted group's NMe₂ with OH, releasing HNMe₂", "sort": "co-reactant's ligand exchange", "process": "Steps of this sort occur in a co-reactant's half-cycle of atomic layer deposition. These molecules and this surface are one of many combinations that were calculated for comparison, and need not be a working process.", "equation": "O–Sn(iPr)(NMe₂)₂* + H₂O → O–Sn(iPr)(NMe₂)(OH)* + HNMe₂", "notation": "A star marks what is bound to the surface. The atoms before a grafted atom count the surface's hydrogens that its ligands have taken, and it may be bonded to more. iPr is isopropyl and NMe₂ is dimethylamido.", "surface": "amorphous InGaZnO₄ with 6.9 OH per nm², carrying the product of O–H* + Sn(iPr)(NMe₂)₃ → O–Sn(iPr)(NMe₂)₂* + HNMe₂. Its Sn atom is bonded to two O of the face's own", "molecules": ["Sn(iPr)(NMe₂)₃, tris(dimethylamido)(isopropyl)tin", "H₂O, water", "HNMe₂, dimethylamine"], "series": [{"series": "on several surfaces: first Sn(iPr)(NMe₂)₃ binds at X–H and loses NMe₂ as HNMe₂; and in this step H₂O replaces the grafted group's NMe₂ with OH, releasing HNMe₂", "what_changes": "the surface", "here": "amorphous InGaZnO₄ with 6.9 OH per nm²"}, {"series": "on amorphous InGaZnO₄ with 6.9 OH per nm²: first a precursor of Sn binds at O–H and loses NMe₂ as HNMe₂; and in this step H₂O replaces the grafted group's NMe₂ with OH, releasing HNMe₂", "what_changes": "the rest of the precursor", "here": "Sn(iPr)(NMe₂)₃"}], "method": {"slab": "The slab was cut from a glass that the learned potential PET-MAD-S 1.6 quenched from the melt, and that r²SCAN+rVV10 relaxed to zero stress. Its lower part is held, and carries three split water molecules. That potential placed the water, and annealed the slab, and r²SCAN+rVV10 then chose among several forms. This is one patch of 1.2 nm² of one glass, whose sites differ from each other and from other patches'. For this record DFT relaxed all but the 49 held atoms of the slab's 133 (Ga₁₂In₁₂SnZn₁₂C₇H₃₂N₂O₅₅), in a periodic cell of 10.83 by 10.76 Å at 88° (1.16 nm²) that is 30 Å high.", "dft": "Plane-wave PAW DFT in our DFT code, with a cutoff of 540 eV (around which the plane waves fade out), the Γ point alone, Gaussian smearing of 0.01 eV and a dipole correction. Each gas is one molecule in a box, at the same cutoff. Structures were converged on r²SCAN+rVV10's own forces, to 0.03 eV/Å unless a doubt says otherwise, by our optimiser, in which a learned potential only chooses the next point. Each energy is then a single point with a search for lower electronic states, magnetic ones included. The values in HSE06-D3(BJ), rev-vdW-DF2 and RPBE are such single points on r²SCAN+rVV10's structures, and not those methods' own minima or saddles. RPBE has no dispersion term, so can put a state that dispersion binds, as it does a large adsorbed molecule, far too high.", "search": "Paths were searched with the potential PET-MAD (PET-MAD-S 1.6, learned from r²SCAN without spin), with D3(BJ) added. From 4 choices of reacting atoms it relaxed 197 poses with the bonds half made, tried to climb from 24 of them to saddles, and drove the bonds from 20 other starts, and found 30 paths, repeats included. The choices were of these sorts: at the grafted Sn, with the molecule's hydrogen going straight to the NMe₂; at the grafted Sn, with the molecule's proton passed on by an OH bonded to one In and one Zn; at the grafted Sn, with the molecule's proton passed on by an OH bonded to one Ga. A second learned potential made 142 further searches for saddles and relaxed 200 poses of the adsorbed gas. 7 of the lowest paths were then tried in DFT. The record gives one that runs downhill from the gas if there is one, and otherwise the lowest, preferring those without side reactions. Each saddle has a negative curvature in DFT, and was followed down on both sides. A lower path, or another reaction altogether, may exist. Any barrier between the gas and the path's start wasn't searched for in DFT.", "zero_point_terms": "They are harmonic, from the vibrations of 18 atoms at and around the reacting bonds, with all the others held. Each is for r²SCAN+rVV10's own states, and needn't suit a method whose value is between others.", "warnings": "The optimiser's points go through the program's interface for dynamics, which can warn of a trajectory's energy whenever the search jumps to an unrelated structure. A real change of electronic state at a given structure shows against its single point, and is then listed as a doubt."}, "known_errors": ["This sort of step missed our check against measurements. Against 4 measured apparent activation energies, of silanes with silica's OH and of water with Al–CH₃, with zero-point terms added, r²SCAN+rVV10 was off by 0.27 eV on average (31% of their mean size), and too low in 2. On the same structures the error was 0.26 eV (30%) in HSE06-D3(BJ), 0.28 eV (33%) in rev-vdW-DF2, 0.48 eV (56%) in RPBE. Of 5 differences over 0.3 eV between those cases, r²SCAN+rVV10 had the right sign in 3, and was off by 0.45 eV (55%) on average. One reference was measured in supercritical CO₂, and one is our slope through two measured rates. No barrier of a metal precursor, or on a nitride, was checked. As a rough test of energies, one molecule's ligand exchanges in r²SCAN+rVV10 released this share of a whole cycle's measured heat, which includes the film's condensation: 72% for Al₂O₃.", "In 97 random steps of this kind, searched with one potential, a second search with twice the tries found a path more than 0.1 eV lower, or one with no barrier, in 16, where barriers averaged 0.9 eV. Three slower ones hadn't ended, and neither search can find a mechanism that wasn't among its routes.", "On our structures, mostly of non-metals, VASP's single points repeated 133 of r²SCAN+rVV10's barriers to 0.008 eV on average (1% of their mean size), and 159 reaction energies to 0.012 eV (1%). A finer k-mesh moved such values by under 0.01 eV on average (under 1%), and by 0.17 eV at most.", "Energies are electronic ones, extrapolated to no smearing, with no zero-point, thermal or entropy terms and no spin–orbit coupling. They hold for this slab and coverage, and the slab's size wasn't varied for this case."], "reacting_bonds": {"site_and_mechanism": "at the grafted Sn, with the molecule's hydrogen going straight to the NMe₂", "bonds_to_form": ["H135–N117", "Sn105–O134"], "bonds_to_break": ["O134–H135"], "bonds_free_to_break_or_stay": ["Sn105–N117"]}, "outcome": "One saddle was found on the path.", "values": [{"quantity": "barrier", "definition": "The energy of the saddle less that of the adsorbed complex. The path itself starts 0.06 eV above the latter, and no barrier between those two was calculated.", "eV": {"r²SCAN+rVV10": 0.71, "HSE06-D3(BJ)": 0.86, "rev-vdW-DF2": 0.68, "RPBE": 0.71}, "agreement": "The slab's 3 methods with dispersion span 0.18 eV, or 25% of r²SCAN+rVV10's value.", "zero_point_term_to_add_eV": {"r²SCAN+rVV10": -0.12}}, {"quantity": "saddle's energy from the gas", "definition": "The energy of the saddle less that of the reactants apart. It's negative where the saddle lies below the gas's level.", "eV": {"r²SCAN+rVV10": -0.17, "HSE06-D3(BJ)": 0.0, "rev-vdW-DF2": -0.13, "RPBE": 0.3}, "agreement": "The slab's 3 methods with dispersion span 0.17 eV, or 100% of r²SCAN+rVV10's value. RPBE, without dispersion, has the opposite sign to r²SCAN+rVV10.", "zero_point_term_to_add_eV": {"r²SCAN+rVV10": 0.01}}, {"quantity": "reverse barrier", "definition": "The energy of the saddle less that of the path's end.", "eV": {"r²SCAN+rVV10": 0.51, "HSE06-D3(BJ)": 0.5, "rev-vdW-DF2": 0.48, "RPBE": 0.6}, "agreement": "The slab's 3 methods with dispersion span 0.03 eV, or 6% of r²SCAN+rVV10's value.", "zero_point_term_to_add_eV": {"r²SCAN+rVV10": -0.16}}, {"quantity": "adsorption energy", "definition": "The energy of the adsorbed complex less that of the reactants apart. It's negative where the gas binds, before it reacts. Only places near the reacting sites were searched.", "eV": {"r²SCAN+rVV10": -0.87, "HSE06-D3(BJ)": -0.86, "rev-vdW-DF2": -0.8, "RPBE": -0.42}, "agreement": "The slab's 3 methods with dispersion agree on the sign, and span 0.07 eV, or 8% of r²SCAN+rVV10's value. RPBE, without dispersion, has the same sign as r²SCAN+rVV10.", "zero_point_term_to_add_eV": {"r²SCAN+rVV10": 0.13}}, {"quantity": "reaction energy", "definition": "The energy of the products apart less that of the reactants apart. It's negative where the step releases energy. The surface after was relaxed from this path's end, and may not be in its lowest form.", "eV": {"r²SCAN+rVV10": -0.29, "HSE06-D3(BJ)": -0.21, "rev-vdW-DF2": -0.27, "RPBE": -0.68}, "agreement": "The slab's 3 methods with dispersion agree on the sign, and span 0.08 eV, or 28% of r²SCAN+rVV10's value. RPBE, without dispersion, has the same sign as r²SCAN+rVV10.", "zero_point_term_to_add_eV": {"r²SCAN+rVV10": 0.08}}, {"quantity": "reaction energy to the lowest product found", "definition": "The same equation's energy, to the lowest product of a separate search over sites and conformers, which a learned potential proposed and DFT relaxed. No path to that product was calculated. This case's series take this value. Its route or site, before it relaxed: at the grafted Sn, with the molecule's hydrogen going straight to the NMe₂. In it Sn105 is bonded to O134, O69, O82, C107 and N126; O134 is bonded to H136 and Sn105.", "eV": {"r²SCAN+rVV10": -0.48, "HSE06-D3(BJ)": -0.35, "rev-vdW-DF2": -0.4, "RPBE": -0.68}, "agreement": "The slab's 3 methods with dispersion agree on the sign, and span 0.13 eV, or 27% of r²SCAN+rVV10's value. RPBE, without dispersion, has the same sign as r²SCAN+rVV10."}, {"quantity": "reaction energy before anything leaves", "definition": "The energy of the path's end less that of the reactants apart.", "eV": {"r²SCAN+rVV10": -0.68, "HSE06-D3(BJ)": -0.5, "rev-vdW-DF2": -0.61, "RPBE": -0.3}, "agreement": "The slab's 3 methods with dispersion agree on the sign, and span 0.18 eV, or 26% of r²SCAN+rVV10's value. RPBE, without dispersion, has the same sign as r²SCAN+rVV10.", "zero_point_term_to_add_eV": {"r²SCAN+rVV10": 0.17}}, {"quantity": "desorption energy of what leaves", "definition": "The energy of the products apart less that of the path's end. It includes the surface's relaxation afterwards, and no barrier to it was searched for.", "eV": {"r²SCAN+rVV10": 0.39, "HSE06-D3(BJ)": 0.3, "rev-vdW-DF2": 0.34, "RPBE": -0.38}, "agreement": "The slab's 3 methods with dispersion agree on the sign, and span 0.09 eV, or 23% of r²SCAN+rVV10's value. RPBE, without dispersion, has the opposite sign to r²SCAN+rVV10.", "zero_point_term_to_add_eV": {"r²SCAN+rVV10": -0.08}}], "rate_constants": {"about": "log₁₀ of rates in s⁻¹ over one saddle at one site, by harmonic transition-state theory. Each takes its method's energies, and r²SCAN+rVV10's quantum vibrations of the atoms that the zero-point terms cover, with those under 50 cm⁻¹ raised to that. The spread is that of the methods with dispersion. It isn't the whole error, since tunnelling, other paths, anharmonic motion and the other atoms' entropy are left out. None is given where a barrier is too low for the theory, or from a molecule that the method binds by under 3kT. They haven't been checked against measurements, and aren't rates of growth or etching.", "tables": [{"of": "From the gas over the saddle. It's for a free site and an ideal gas at 1 Torr, and holds while adsorbed molecules mostly desorb again. None is given where they would mostly fill the site.", "rates": [{"celsius": 100, "log10_per_second": {"r²SCAN+rVV10": 4.5, "HSE06-D3(BJ)": 2.3, "rev-vdW-DF2": 4.0, "RPBE": -1.7}, "spread_in_decades": 2.2}, {"celsius": 200, "log10_per_second": {"r²SCAN+rVV10": 4.0, "HSE06-D3(BJ)": 2.3, "rev-vdW-DF2": 3.6, "RPBE": -0.9}, "spread_in_decades": 1.7}, {"celsius": 300, "log10_per_second": {"r²SCAN+rVV10": 3.7, "HSE06-D3(BJ)": 2.3, "rev-vdW-DF2": 3.4, "RPBE": -0.3}, "spread_in_decades": 1.4}, {"celsius": 400, "log10_per_second": {"r²SCAN+rVV10": 3.5, "HSE06-D3(BJ)": 2.3, "rev-vdW-DF2": 3.2, "RPBE": 0.1}, "spread_in_decades": 1.2}]}, {"of": "From the adsorbed complex over the saddle. The molecule can desorb instead, so this doesn't rank gases by how readily they react.", "rates": [{"celsius": 100, "log10_per_second": {"r²SCAN+rVV10": 4.8, "HSE06-D3(BJ)": 2.7, "rev-vdW-DF2": 5.2, "RPBE": 4.7}, "spread_in_decades": 2.5}, {"celsius": 200, "log10_per_second": {"r²SCAN+rVV10": 6.5, "HSE06-D3(BJ)": 4.9, "rev-vdW-DF2": 6.8, "RPBE": 6.5}, "spread_in_decades": 1.9}, {"celsius": 300, "log10_per_second": {"r²SCAN+rVV10": 7.7, "HSE06-D3(BJ)": 6.3, "rev-vdW-DF2": 7.9, "RPBE": 7.6}, "spread_in_decades": 1.6}, {"celsius": 400, "log10_per_second": {"r²SCAN+rVV10": 8.5, "HSE06-D3(BJ)": 7.3, "rev-vdW-DF2": 8.7, "RPBE": 8.4}, "spread_in_decades": 1.4}]}, {"of": "Backwards from the path's end over the saddle. The molecule can desorb instead, so this doesn't rank gases by how readily they react.", "rates": [{"celsius": 100, "log10_per_second": {"r²SCAN+rVV10": 7.6, "HSE06-D3(BJ)": 7.8, "rev-vdW-DF2": 8.0, "RPBE": null}, "spread_in_decades": 0.4}, {"celsius": 200, "log10_per_second": {"r²SCAN+rVV10": 8.7, "HSE06-D3(BJ)": 8.8, "rev-vdW-DF2": 9.0, "RPBE": null}, "spread_in_decades": 0.3}, {"celsius": 300, "log10_per_second": {"r²SCAN+rVV10": 9.4, "HSE06-D3(BJ)": 9.5, "rev-vdW-DF2": 9.7, "RPBE": null}, "spread_in_decades": 0.3}, {"celsius": 400, "log10_per_second": {"r²SCAN+rVV10": 9.9, "HSE06-D3(BJ)": 10.0, "rev-vdW-DF2": 10.1, "RPBE": null}, "spread_in_decades": 0.2}]}]}, "states": {"about": "All of these are r²SCAN+rVV10's, unless a key names another method. An atom's number is its place in the cell, and a bonded neighbour is any atom within about 1.3 times the sum of the covalent radii, which at a saddle can be a mere contact. Energies count from the surface before the step, with any arriving gas far away. An imaginary wavenumber is from DFT's curvature along a direction that the optimiser's model gave, so its size is a lower limit. Stiff vibrations are the harmonic ones above 1300 cm⁻¹, of the atoms around the reacting bonds alone. A slab's gap and edges are those of the whole thin slab at its k-points, surface states and underside included, so they aren't the material's own. Where a molecule has no bound empty level, its LUMO is a state of its box. The dipole is the whole cell's, and is positive where its positive end is on top.", "in_order": [{"state": "the surface before the step", "is": "a minimum", "lengths_Å": {"Sn105–N117": 2.06}, "bonded_neighbours_Å": {"Sn105": "O82 2.05, O69 2.11, N117 2.06, N126 2.28, C107 2.18", "N117": "C118 1.44, C116 1.44, Sn105 2.06"}, "bader_charges_e": {"Sn105": 2.12, "N117": -1.24}, "gap_eV": {"r²SCAN+rVV10": 0.99, "HSE06-D3(BJ)": 1.96}, "band_edges_from_the_vacuum_eV": {"r²SCAN+rVV10": {"highest_filled": -4.55, "lowest_empty": -3.56}, "HSE06-D3(BJ)": {"highest_filled": -5.19, "lowest_empty": -3.23}}, "dipole_e_Å": -0.07}, {"state": "the arriving gas", "is": "a molecule of H₂O", "lengths_Å": {"O134–H135": 0.96}, "stiff_vibrations_per_cm": [1642, 3811, 3913], "bonded_neighbours_Å": {"O134": "H135 0.96, H136 0.96", "H135": "O134 0.96"}, "bader_charges_e": {"O134": -1.13, "H135": 0.57}, "homo_lumo_gap_eV": {"r²SCAN+rVV10": 7.22, "HSE06-D3(BJ)": 7.97}}, {"state": "the adsorbed complex", "is": "a minimum off the path, the lowest that was found with the gas whole, which may lie at another site", "energy_eV": -0.87, "lengths_Å": {"O134–H135": 0.98, "O134–H104": 1.67, "H135–O99": 1.82}, "bonded_neighbours_Å": {"O99": "H100 0.97, In63 2.15, Zn75 2.20", "H104": "O76 1.00", "O134": "H136 0.98, H135 0.98", "H135": "O134 0.98"}, "bader_charges_e": {"O99": -1.26, "H104": 0.64, "O134": -1.25, "H135": 0.62, "sum over the atoms from the gas": -0.01}, "gap_eV": {"r²SCAN+rVV10": 0.86, "HSE06-D3(BJ)": 1.83}, "dipole_e_Å": -0.18}, {"state": "the path's start", "is": "a minimum", "energy_eV": -0.81, "lengths_Å": {"H135–N117": 1.83, "Sn105–O134": 3.65, "O134–H135": 1.0, "Sn105–N117": 2.13}, "other_bonds_since_the_reactants": "In63–O134 formed"}, {"state": "the saddle", "is": "a saddle", "energy_eV": -0.17, "lengths_Å": {"H135–N117": 1.28, "Sn105–O134": 2.57, "O134–H135": 1.24, "Sn105–N117": 2.24}, "angles_deg": {"O134–H135–N117": 157, "Sn105–N117–H135": 77, "H135–O134–Sn105": 64, "N117–Sn105–O134": 61}, "imaginary_wavenumber_per_cm": 862, "bonded_neighbours_Å": {"Sn105": "O82 2.01, O69 2.07, O134 2.57, C107 2.20, N117 2.24, N126 2.28", "N117": "H135 1.28, C116 1.46, C118 1.46, Sn105 2.24", "O134": "H136 0.96, H135 1.24, Sn105 2.57", "H135": "O134 1.24, N117 1.28"}, "bader_charges_e": {"Sn105": 2.14, "N117": -1.2, "O134": -1.23, "H135": 0.55}, "gap_eV": {"r²SCAN+rVV10": 1.83, "HSE06-D3(BJ)": 2.96}, "dipole_e_Å": 0.23}, {"state": "the path's end", "is": "a minimum", "energy_eV": -0.68, "lengths_Å": {"H135–N117": 1.02, "Sn105–O134": 2.1, "O134–H135": 2.44, "Sn105–N117": 2.45}, "bonded_neighbours_Å": {"Sn105": "O82 2.02, O69 2.04, O134 2.10, C107 2.19, N117 2.45, N126 2.49", "N117": "H135 1.02, C116 1.47, C118 1.47, Sn105 2.45", "O134": "H136 0.96, Sn105 2.10", "H135": "N117 1.02"}, "bader_charges_e": {"Sn105": 2.19, "N117": -1.08, "O134": -1.27, "H135": 0.39}, "gap_eV": {"r²SCAN+rVV10": 1.87, "HSE06-D3(BJ)": 3.0}, "dipole_e_Å": 0.33}, {"state": "the surface after the step", "is": "a minimum", "lengths_Å": {"Sn105–O134": 1.99}, "stiff_vibrations_per_cm": [3005, 3816], "bonded_neighbours_Å": {"Sn105": "O134 1.99, O69 2.06, O82 2.10, C107 2.18, N126 2.27", "O134": "H136 0.96, Sn105 1.99"}, "bader_charges_e": {"Sn105": 2.18, "O134": -1.22}, "gap_eV": {"r²SCAN+rVV10": 1.87, "HSE06-D3(BJ)": 2.91}, "band_edges_from_the_vacuum_eV": {"r²SCAN+rVV10": {"highest_filled": -5.81, "lowest_empty": -3.95}, "HSE06-D3(BJ)": {"highest_filled": -6.55, "lowest_empty": -3.64}}, "dipole_e_Å": -0.32}, {"state": "the leaving gas", "is": "a molecule of C₂H₇N", "lengths_Å": {"H135–N117": 1.01}, "bonded_neighbours_Å": {"N117": "H135 1.01, C116 1.45, C118 1.45", "H135": "N117 1.01"}, "bader_charges_e": {"N117": -1.03, "H135": 0.34}, "homo_lumo_gap_eV": {"r²SCAN+rVV10": 5.15, "HSE06-D3(BJ)": 5.6}}]}, "structures": {"about": "Positions in Å of the reacting groups and the atoms that hold them, with the vacuum along +z. The slab is periodic in its plane, so two bonded atoms may be printed a cell apart. The minima and saddles are r²SCAN+rVV10's.", "the path's start": "In63 1.50 2.57 16.30; O69 -0.26 6.69 16.92; O82 0.58 4.28 17.04; Sn105 -0.27 5.35 18.53; C107 1.14 6.51 19.71; C116 -0.51 3.57 21.06; N117 -0.36 3.52 19.62; C118 -1.03 2.35 19.07; H119 -0.02 2.71 21.53; H120 -1.57 3.54 21.39; H121 -0.06 4.47 21.47; H122 -1.03 2.37 17.98; H123 -2.07 2.25 19.41; H124 -0.51 1.43 19.39; N126 -2.47 5.78 18.37; O134 2.11 2.59 18.65; H135 1.29 2.95 19.09; H136 2.02 1.62 18.67", "the saddle": "In63 1.45 2.64 16.11; O69 -0.15 6.73 16.86; O82 0.43 4.21 17.02; Sn105 0.13 5.52 18.52; C107 1.01 7.10 19.77; C116 0.29 4.06 21.36; N117 0.42 3.81 19.93; C118 0.00 2.45 19.61; H119 0.90 3.35 21.94; H120 -0.75 3.96 21.70; H121 0.63 5.07 21.61; H122 -0.13 2.33 18.54; H123 -0.95 2.20 20.10; H124 0.75 1.72 19.95; N126 -2.15 5.48 18.40; O134 2.49 4.54 18.79; H135 1.61 4.02 19.50; H136 3.14 4.97 19.35", "the path's end": "In63 1.44 2.65 16.06; O69 0.00 6.77 16.84; O82 0.34 4.14 17.02; Sn105 0.51 5.59 18.42; C107 0.93 6.92 20.11; C116 2.12 3.84 20.81; N117 1.23 3.60 19.67; C118 0.27 2.52 19.93; H119 2.59 2.90 21.15; H120 1.56 4.26 21.64; H121 2.90 4.53 20.51; H122 -0.32 2.35 19.03; H123 -0.39 2.82 20.74; H124 0.78 1.60 20.21; N126 -1.98 5.49 18.40; O134 2.54 5.43 17.90; H135 1.82 3.32 18.89; H136 3.03 6.26 17.88"}, "run_times": ["search for the lowest product with the learned potential PET-MAD and D3(BJ), 2 runs (136 to 143 atoms): 615 to 1,020 s each on 16 vCPUs (AMD EPYC, Intel Xeon).", "first guesses at the step's saddles with the learned potential PET-MAD and D3(BJ), 2 runs (136 to 143 atoms): 417 to 864 s each on 16 vCPUs (AMD EPYC, Intel Xeon).", "relaxations with a learned potential, and not DFT, 3 runs (126 to 136 atoms): 44 to 62 s each on one shared H100.", "checks of the proposed structures with the learned potential PET-MAD and D3(BJ), 3 runs (136 to 143 atoms): 65 to 615 s each on 8 vCPUs (AMD EPYC, Intel Xeon).", "r²SCAN+rVV10 relaxation in our DFT code, with the learned potential PET-MAD choosing the steps, 15 runs (105 to 136 atoms): 54 to 221 s each on 16 vCPUs (AMD EPYC, Intel Xeon).", "r²SCAN+rVV10 single point in our DFT code, with a search for lower electronic states, 18 runs (105 to 136 atoms): 45 to 386 s each on 16 vCPUs (AMD EPYC, Intel Xeon, Intel Xeon 6975P-C).", "r²SCAN+rVV10 relaxation of a molecule in our DFT code, with the learned potential PET-MAD choosing the steps (38 atoms): 47 s on 16 vCPUs (AMD EPYC).", "r²SCAN+rVV10 single point of a molecule in our DFT code, with a search for lower electronic states (38 atoms): 33 s on 16 vCPUs (AMD EPYC).", "search for the step's paths with the learned potential PET-MAD and D3(BJ) (136 atoms): 6,347 s on 16 vCPUs (AMD EPYC).", "searches for saddles and their ends with a learned potential, and not DFT, 3 runs (136 atoms): 21 to 438 s each on one shared H100.", "turning groups about their bonds, with no energies: 3 s on 4 vCPUs (Intel Xeon).", "r²SCAN+rVV10 relaxation of a molecule in our DFT code, with the learned potential PET-MAD choosing the steps, 3 runs (3 to 10 atoms): 12 to 76 s each on 8 vCPUs (AMD EPYC, Intel Xeon).", "r²SCAN+rVV10 single point of a molecule in our DFT code, with a search for lower electronic states, 3 runs (3 to 10 atoms): 15 to 98 s each on 8 vCPUs (AMD EPYC, Intel Xeon).", "r²SCAN+rVV10 search for saddles and their ends in our DFT code, with the learned potential PET-MAD choosing the steps (136 atoms): 4,559 s on 16 vCPUs (AMD EPYC).", "rev-vdW-DF2 single point in our DFT code, with a search for lower electronic states, 2 runs (126 to 133 atoms): 57 to 133 s each on 16 vCPUs (AMD EPYC, Intel Xeon).", "RPBE single point in our DFT code, with a search for lower electronic states, 2 runs (126 to 133 atoms): 32 to 40 s each on 16 vCPUs (AMD EPYC, Intel Xeon 6975P-C).", "HSE06-D3(BJ) single point in our DFT code, with a search for lower electronic states, 2 runs (126 to 133 atoms): 16 to 22 s each on one H100.", "ωB97M-V single point in our DFT code, with a search for lower electronic states (126 atoms): 29 s on one H100.", "rev-vdW-DF2 single point of a molecule in our DFT code, with a search for lower electronic states, 2 runs (3 to 10 atoms): 11 to 23 s each on 8 vCPUs (AMD EPYC).", "RPBE single point of a molecule in our DFT code, with a search for lower electronic states, 2 runs (3 to 10 atoms): 6 to 17 s each on 8 vCPUs (AMD EPYC).", "HSE06-D3(BJ) single point of a molecule in our DFT code, with a search for lower electronic states, 2 runs (3 to 10 atoms): 12 to 27 s each on 8 vCPUs (AMD EPYC).", "rev-vdW-DF2 single points on 4 structures in our DFT code, with a search for lower electronic states (136 atoms): 241 s on 16 vCPUs (Intel Xeon).", "RPBE single points on 4 structures in our DFT code, with a search for lower electronic states (136 atoms): 174 s on 16 vCPUs (AMD EPYC).", "HSE06-D3(BJ) single points on 4 structures in our DFT code, with a search for lower electronic states (136 atoms): 82 s on one H100.", "r²SCAN+rVV10 force constants by finite differences in our DFT code, 5 runs (126 to 136 atoms): 470 to 2,031 s each on 16 vCPUs (AMD EPYC, Intel Xeon).", "r²SCAN+rVV10 force constants by finite differences in our DFT code, 2 runs (3 to 10 atoms): 35 to 305 s each on 8 vCPUs (AMD EPYC)."]}